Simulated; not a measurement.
{"formula": "Na5CoO2(CO3)", "space_group": "P2", "property": "refractive index and optical absorption", "method": {"name": "r²SCAN+U by independent particles, moved to HSE06's gap, without excitons, local fields, phonons or spin–orbit coupling", "program": "dft", "known_error": "We have no test on magnets, and in our tests on 54 other crystals with direct gaps over 1.2 eV, it missed the refractive index measured below the gap by 3% on average."}, "notes": ["In a magnet one shift for all transitions is crude, and those within an ion's own shell, which colour many such crystals, are missing.", "The onsets share the error of HSE06's gap. In our tests on 44 magnetic insulators of 3d metals, HSE06 missed the measured gap, mostly an edge of absorption, by 0.7 eV on average, and was usually too wide.", "The remaining notes are on the crystal's structure and ground state.", "In our tests on oxides, the gap in r²SCAN with a U missed measured ones by 0.5 eV on average, and was about as often too wide as too narrow.", "r²SCAN+U can choose the wrong magnetic order, or give one to a crystal that really has none.", "With a U, an order of the d orbitals can distort a crystal far more than it really does."], "caution": "The crystal's structure or ground state is in some doubt; see the notes after the results.", "values": {"refractive_index_at_long_wavelengths": 1.72, "electronic_permittivity": 2.95, "refractive_index_at_589_nm": 1.82, "refractive_index_at_589_nm_by_polarisation": {"nearly perpendicular to the ab plane": 1.7, "at 8° from a": 1.84, "along b": 1.92}, "birefringence_at_long_wavelengths": 0.125, "birefringence_at_589_nm": 0.22, "abbe_number": 6.8, "onset_of_direct_absorption_at_1_per_μm_eV": 2.88, "onset_above_band_gap_eV": 0.14, "onset_of_direct_absorption_at_10_per_μm_eV": 3.1, "direct_absorption_at_589_nm_per_μm": 0, "efficiency_of_an_ideal_solar_cell_0.5_μm_thick_by_direct_absorption_percent": 5.5}, "structure": {"cell": {"a": 4.495, "b": 4.768, "c": 8.398, "beta": 94.12}, "sites": [["Na", "1a", 0, 0, 0], ["Na", "2e", 0.0072, 0.5384, 0.7275], ["Na", "2e", 0.4782, 0.0298, 0.2501], ["Co", "1b", 0, 0.0419, 0.5], ["C", "1c", 0.5, 0.4876, 0], ["O", "1c", 0.5, 0.2184, 0], ["O", "2e", 0.0199, 0.0425, 0.7123], ["O", "2e", 0.3653, 0.6216, 0.1074]], "relaxed_in": "r²SCAN+U (U = 2.3 eV on Co)", "starting_structure": "a calculated one from the Materials Project"}, "ground_state": {"method": "r²SCAN+U", "program": "dft", "energy_above_hull_meV_per_atom": 37, "magnetic_order": "antiferromagnetic"}, "notes_on_the_results": {"notes": ["Every transition is moved up by 0.48 eV, which makes the least direct gap 2.82 eV, as in HSE06. The band gap in HSE06 is 2.73 eV, and without phonons nothing is absorbed between the two.", "The transition across r²SCAN+U's least direct gap is weak: its Kane energy 2|p|²/m is 0.02 eV, as a mean over polarisations. The first transition at that point whose mean Kane energy is 1 eV or more lies 0.24 eV higher.", "Some polarisation reaches 1 per μm at 2.85 eV, and at 3.27 eV all of them do, a spread of 0.43 eV. The first polarisation lies at 17° from a and the last along c, 70° apart.", "Up to 10 eV, the mean ε₂, smoothed by 0.1 eV, has 5 peaks, of which the lowest in energy and the most prominent are 3.2 at 3.5 eV, 2.0 at 5.4 eV, 2.3 at 6.7 eV and 3.4 at 8.5 eV.", "Sunlight (AM1.5G) offers 3.7 mA/cm² above the band gap of 2.73 eV, of which a film 500 nm thick on a mirror, with no reflection at its front, absorbs 2.5 by direct transitions. With only the radiative loss of a perfect absorber with that gap, a film's efficiency would be 5.5%.", "The remaining notes are on the crystal's structure and ground state.", "The crystal's relaxation began in space group Pmm2 with 12 atoms in the primitive cell, and didn't keep that symmetry.", "The lowest calculated mixture of competing phases rests on the fitted energy of Co, with which that metal's compounds are usually off by 0.1 eV for each of its atoms, and seldom by over 0.3. Alloys and other metal-rich compounds of Co are left out in r²SCAN+U, and one of them might lower the mixture."]}, "run_times": {"this_property": ["HSE06 single point with band energies, 2 runs (24 atoms, 30 k-points, bands at 5 k-points, spin-polarised): 1.8 to 2.6 min each on 16 vCPUs (Intel Xeon).", "PBEsol+U single point, 2 runs (24 atoms, 9 k-points, spin-polarised): 23 to 27 s each on 4 vCPUs (Intel Xeon).", "PBEsol+U search for the lowest filling of the orbitals (24 atoms, 9 k-points, spin-polarised, light settings): 6.1 min on 4 vCPUs (Intel Xeon).", "r²SCAN+U single point with independent-particle optics (24 atoms, 100 k-points, 182 bands, k·p interpolation between the k-points, spin-polarised): 2.4 min on 16 vCPUs (Intel Xeon).", "r²SCAN+U single point with independent-particle optics (24 atoms, 100 k-points, 1 k-point for the optics, 45 empty bands, spin-polarised): 2.0 min on 16 vCPUs (Intel Xeon).", "Together these used 2.8 vCPU-hours."]}}